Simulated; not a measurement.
{"fragment": "CHNH", "formula": "CH2N", "face": "IrSi(011)", "about": "Part of a network of reactions for the thermal atomic layer deposition of IrSi on itself. The slab was cut from the crystal at rev-vdW-DF2's lattice (a = 5.556, b = 3.295, c = 6.265 Å), and is 7.4 Å thick, with its lowest 50% of atoms held and Si outermost. In rev-vdW-DF2 it had the lowest surface energy, by only 1 to 3%, of 38 endings of 9 low-index faces that aren't polar, each in its smallest cell, at chemical potentials midway between those of the film's equilibria with its two neighbouring solids. In rev-vdW-DF2's tests of this slab with Cl, CO and an adatom, a finer k-mesh than the energies' moved an energy of adsorption by up to 0.03 eV (1.6%), and more held layers by 0.07 eV (4.1%), where the percentages are of those energies' mean size.", "method": "Plane-wave PAW DFT. rev-vdW-DF2 made the structures and vibrations, from starts that learned potentials proposed, and r²SCAN+rVV10, optB88-vdW and RPBE are single points on those structures. optB88-vdW is close kin to rev-vdW-DF2, so their agreement shows little, and RPBE has no dispersion, so it binds large fragments too weakly. A star marks what is adsorbed. Each fragment is alone in its cell on a clean face, where a film that grows is crowded and rough. Energies are electronic, with no zero-point energy unless they say so. The slab is Ir48Si48, with its lowest 48 atoms held, in a cell of 1.57 nm² by 22.5 Å, with a dipole correction. Its k-mesh is 2×2 shifted for structures and 2×2 shifted for energies, which are extrapolated from a Gaussian smearing of 0.2 eV. Each energy had a search for lower electronic states. rev-vdW-DF2's also tested for a magnet, and the other methods have spin only where it found one. Free molecules and solids were relaxed in rev-vdW-DF2 too, in cells and meshes of their own, and each method has one cutoff for them and the slab. Atoms count as bonded within 1.22 times the sum of their covalent radii plus 0.1 Å, and hollows of different stacking aren't told apart. Wavenumbers are with the slab held still, so by the reduced mass the stretch of a bond to one of its atoms is too low, by up to about half where that atom is much the lighter.", "search": "The learned potential PET-MAD relaxed 40 starts, which were made by docking it at random sites. It then tried 16 changes to the lowest. Another learned potential relaxed 96 more starts. DFT relaxed 3 of the proposed structures.", "known_errors": ["Against 9 binding energies of H, O and small molecules on Ru, Rh and Ir, derived from measurements, the mean absolute error was 0.33 eV (29% of the mean size) in rev-vdW-DF2, 0.49 (43%) in r²SCAN+rVV10, 0.33 (29%) in optB88-vdW and 0.29 (25%) in RPBE. In rev-vdW-DF2, all of them were too strong. RPBE's error is mostly that of NH₃ and two alkanes, which it binds too weakly or not at all. In rev-vdW-DF2, 7 differences between them of over 0.2 eV (0.61 on average) were 25% off, and 100% had the right sign. So rev-vdW-DF2 missed our pass mark (0.2 eV and 25%, with differences under 50% off and 85% right in sign). Trends between faces are barely tested. No measured case had a halogen, a precursor or a large ligand, or was on Mo or a compound.", "A random 75 early fragments were searched again, about three times as hard and from another seed. In rev-vdW-DF2 that found a state over 0.1 eV lower (3% of a mean formation energy) in 6 of them, by at most 0.8 eV. The larger ones among them had had about 50 to 65 starts on PET-MAD, where later ones have 112."], "formation_energy_eV": {"reaction": "CH4(g) + NH3(g) → CHNH* + 2.5 H2(g)", "rev-vdW-DF2": 0.85, "r²SCAN+rVV10": 0.89, "optB88-vdW": 0.88, "RPBE": 1.55, "range": "0.70 eV, 67% of their mean size (0.04 eV without RPBE)", "signs": "agree"}, "in_rev-vdW-DF2": {"bonded": "C to 1 Ir; N to 1 Si", "bonds_to_the_slab_Å": {"C1–Ir(s)": [1.99], "N3–Si(s)": [1.83]}, "own_bonds_Å": {"C1–H2": 1.1, "C1–N3": 1.32, "N3–H4": 1.02}, "bader_charge_e": -0.54, "bader_charges_e": {"C1": 0.43, "H2": 0.07, "N3": -1.44, "H4": 0.4}, "work_function_eV": {"clean": 4.95, "with_it": 4.46}, "d_band_centre_of_the_bonded_atoms_when_clean_eV": -2.08, "largest_move_of_a_slab_atom_Å": 0.19, "poses_and_their_eV_above_it_on_the_structures_mesh": [["C to 1 Ir; N to 1 Si", 0.0], ["C to 1 Ir; N to 1 Si", 0.13], ["C to 1 Ir and 1 Si; N to 1 Ir and 1 Si", 0.75]], "structure_Å": "C1 0.00 0.00 1.26; H2 -0.25 0.82 1.96; N3 -0.03 -1.25 1.70; H4 -0.33 -1.50 2.65; Ir(s) 0.51 0.21 -0.65; Si(s) 0.29 -2.15 0.14"}, "run_times": ["a search for a fragment's poses with the learned potential PET-MAD (100 atoms): 169 s on 16 vCPUs (AMD EPYC).", "relaxations with a learned potential, and not DFT (100 atoms): 13 s on one shared H100.", "rev-vdW-DF2 relaxation of a slab, 4 runs (96 to 100 atoms): 55 to 118 s each on 16 vCPUs (AMD EPYC).", "rev-vdW-DF2 single point on a slab, with a search for lower electronic states, 3 runs (96 to 100 atoms): 24 to 256 s each on 16 vCPUs (AMD EPYC).", "r²SCAN+rVV10 single point on a slab, with a search for lower electronic states, 2 runs (96 to 100 atoms): 126 to 170 s each on 16 vCPUs (AMD EPYC).", "optB88-vdW single point on a slab, with a search for lower electronic states, 2 runs (96 to 100 atoms): 24 to 219 s each on 16 vCPUs (AMD EPYC, Intel Xeon).", "RPBE single point on a slab, with a search for lower electronic states, 2 runs (96 to 100 atoms): 22 to 27 s each on 16 vCPUs (AMD EPYC).", "rev-vdW-DF2 force constants of an adsorbate by finite differences in the DFT code (100 atoms): 397 s on 16 vCPUs (AMD EPYC)."]}